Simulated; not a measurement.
{"series": "Al(C2H5)(EtCp)* → Al(EtCp)* + C2H5* (EtCp is ethylcyclopentadienyl, C7H9), on the clean faces of conductors", "what_changes": "the face", "about": "These values are gathered from the members' own records, and the series may have further members that aren't given here. A pair of members is compared in the methods that have both. The methods disagree on it if two put it in opposite orders, each by more than any stated margin, and it's otherwise too close to tell if one is within that margin. Signs are counted likewise. A percentage is null where the mean size is within the margin. Agreement between methods doesn't show that they're right.", "quantities": [{"quantity": "the reaction's energy, in eV", "methods_and_checks": ["Plane-wave PAW DFT. rev-vdW-DF2 made the structures and vibrations, from starts that learned potentials proposed, and r²SCAN+rVV10, optB88-vdW and RPBE are single points on those structures. optB88-vdW is close kin to rev-vdW-DF2, so their agreement shows little, and RPBE has no dispersion, so it binds large fragments too weakly. A star marks what is adsorbed. Each fragment is alone in its cell on a clean face, where a film that grows is crowded and rough. Energies are electronic, with no zero-point energy unless they say so. Against 9 binding energies of H, O and small molecules on Ru, Rh and Ir, derived from measurements, the mean absolute error was 0.33 eV (29% of the mean size) in rev-vdW-DF2, 0.49 (43%) in r²SCAN+rVV10, 0.33 (29%) in optB88-vdW and 0.29 (25%) in RPBE. In rev-vdW-DF2, all of them were too strong. RPBE's error is mostly that of NH₃ and two alkanes, which it binds too weakly or not at all. In rev-vdW-DF2, 7 differences between them of over 0.2 eV (0.61 on average) were 25% off, and 100% had the right sign. So rev-vdW-DF2 missed our pass mark (0.2 eV and 25%, with differences under 50% off and 85% right in sign). Trends between faces are barely tested. No measured case had a halogen, a precursor or a large ligand, or was on Mo or a compound. In all 26 whole reactions that were checked against tabulated enthalpies (of metal halides, carbonyls and RuO₄), all four methods put the way from the gaseous precursor to the film too far uphill, by a mean 1.6 to 1.9 eV a molecule (47% to 57% of the mean size). Their spread doesn't show this error, and how it's shared among the steps is unknown."], "members": [{"member": "CoAl(110)", "note": "Al(C2H5)(EtCp)* had the program's warning on its electronic state: unconfirmed nonmagnetic state. Al(C2H5)(EtCp)* has a ring that lies on the slab, and holds its Al by only one carbon, so it's well on the way to splitting.", "rev-vdW-DF2": 0.28, "r²SCAN+rVV10": 0.31, "optB88-vdW": 0.19, "RPBE": -0.3}, {"member": "IrAl(110)", "note": "Al(C2H5)(EtCp)* has a ring that lies on the slab, and holds its Al by only one carbon, so it's well on the way to splitting.", "rev-vdW-DF2": 0.22, "r²SCAN+rVV10": 0.33, "optB88-vdW": 0.05, "RPBE": -0.32}, {"member": "NiAl(100)", "note": "Al(C2H5)(EtCp)* has a ring that lies on the slab, and holds its Al by only one carbon, so it's well on the way to splitting. Al(EtCp)* has a ring that lies on the slab, and holds its Al by only one carbon, so it's well on the way to splitting.", "rev-vdW-DF2": -0.41, "r²SCAN+rVV10": -0.44, "optB88-vdW": -0.39, "RPBE": -0.24}, {"member": "NiAl(110)", "rev-vdW-DF2": -0.1, "r²SCAN+rVV10": -0.19, "optB88-vdW": -0.08, "RPBE": -0.38}, {"member": "Ni₂Al₃(10-11)", "note": "Al(C2H5)(EtCp)* has a ring that lies on the slab, and holds its Al by only one carbon, so it's well on the way to splitting.", "rev-vdW-DF2": -0.19, "r²SCAN+rVV10": -0.18, "optB88-vdW": -0.19, "RPBE": -0.6}, {"member": "RuAl(100)", "rev-vdW-DF2": 0.39, "r²SCAN+rVV10": 0.4, "optB88-vdW": 0.33, "RPBE": -0.01}, {"member": "RuAl(110)", "note": "Al(C2H5)(EtCp)* has a ring that lies on the slab, and holds its Al by only one carbon, so it's well on the way to splitting.", "rev-vdW-DF2": 0.02, "r²SCAN+rVV10": -0.2, "optB88-vdW": 0.04, "RPBE": -0.27}], "agreement": {"margin": 0.05, "all methods but RPBE": {"on_each_member's_sign": {"agree": 5, "disagree": 0, "too_close_to_tell": 2}, "on_each_pair's_order": {"agree": 16, "disagree": 0, "too_close_to_tell": 5}}, "all methods": {"on_each_member's_sign": {"agree": 3, "disagree": 2, "too_close_to_tell": 2}, "on_each_pair's_order": {"agree": 10, "disagree": 4, "too_close_to_tell": 7}}, "r²SCAN+rVV10 against rev-vdW-DF2": {"on_each_member's_sign": {"agree": 6, "disagree": 0, "too_close_to_tell": 1}, "on_each_pair's_order": {"agree": 17, "disagree": 0, "too_close_to_tell": 4}, "mean_difference": -0.0257, "mean_absolute_difference_as_percent_of_the_mean_size": 31.1, "mean_absolute_difference_in_changes_between_members_as_percent_of_their_mean_size": 34.7}, "optB88-vdW against rev-vdW-DF2": {"on_each_member's_sign": {"agree": 5, "disagree": 0, "too_close_to_tell": 2}, "on_each_pair's_order": {"agree": 20, "disagree": 0, "too_close_to_tell": 1}, "mean_difference": -0.0371, "mean_absolute_difference_as_percent_of_the_mean_size": 23.6, "mean_absolute_difference_in_changes_between_members_as_percent_of_their_mean_size": 23.8}, "RPBE against rev-vdW-DF2": {"on_each_member's_sign": {"agree": 3, "disagree": 2, "too_close_to_tell": 2}, "on_each_pair's_order": {"agree": 13, "disagree": 4, "too_close_to_tell": 4}, "mean_difference": -0.333, "mean_absolute_difference_as_percent_of_the_mean_size": 165.8, "mean_absolute_difference_in_changes_between_members_as_percent_of_their_mean_size": 79.0}}}, {"quantity": "the barrier, as the rise from the reactants to the highest of them, the top and the products, in eV", "methods_and_checks": ["Plane-wave PAW DFT. rev-vdW-DF2 made the structures and vibrations, from starts that learned potentials proposed, and r²SCAN+rVV10, optB88-vdW and RPBE are single points on those structures. optB88-vdW is close kin to rev-vdW-DF2, so their agreement shows little, and RPBE has no dispersion, so it binds large fragments too weakly. A star marks what is adsorbed. Each fragment is alone in its cell on a clean face, where a film that grows is crowded and rough. Energies are electronic, with no zero-point energy unless they say so. Against 15 barriers of small molecules on Ru, Rh, Ir and NiAl, derived from measurements (three are those of functionals that match molecular beams, one of them RPBE), the mean absolute error was 0.41 eV (46% of the mean size) in rev-vdW-DF2, 0.50 (55%) in r²SCAN+rVV10, 0.35 (39%) in optB88-vdW and 0.16 (18%) in RPBE. On average rev-vdW-DF2 put the 7 from the gas 0.56 eV (77%) too low, the 5 splittings on the surface 0.29 eV (31%) too low and the 3 recombinations 0.28 eV (22%) too high. In rev-vdW-DF2, 29 differences between them of over 0.2 eV (0.87 on average) were 58% off, and 86% had the right sign. So rev-vdW-DF2 missed our pass mark (0.2 eV and 25%, with differences under 50% off and 85% right in sign). RPBE met it. Trends between faces are barely tested. No measured case had a halogen, a precursor or a large ligand, or was on Mo or a silicide. In all 26 whole reactions that were checked against tabulated enthalpies (of metal halides, carbonyls and RuO₄), all four methods put the way from the gaseous precursor to the film too far uphill, by a mean 1.6 to 1.9 eV a molecule (47% to 57% of the mean size). Their spread doesn't show this error, and how it's shared among the steps is unknown."], "members": [{"member": "CoAl(110)", "note": "Al(C2H5)(EtCp)* had the program's warning on its electronic state: unconfirmed nonmagnetic state. Al(C2H5)(EtCp)* has a ring that lies on the slab, and holds its Al by only one carbon, so it's well on the way to splitting.", "r²SCAN+rVV10": 1.27, "optB88-vdW": 1.32, "RPBE": 1.51}, {"member": "IrAl(110)", "note": "In DFT a rough band between a minimum of the reactants and one of the products showed no saddle above both, so the top is the highest minimum on it. Al(C2H5)(EtCp)* has a ring that lies on the slab, and holds its Al by only one carbon, so it's well on the way to splitting. ", "rev-vdW-DF2": 1.1, "r²SCAN+rVV10": 1.23, "optB88-vdW": 0.91, "RPBE": 0.83}, {"member": "NiAl(100)", "note": "The saddle's mode hardly changes the reacting Al–C distance, so it's mainly another motion, such as a turn, a slide or an approach to the slab. Al(C2H5)(EtCp)* has a ring that lies on the slab, and holds its Al by only one carbon, so it's well on the way to splitting. Al(EtCp)* has a ring that lies on the slab, and holds its Al by only one carbon, so it's well on the way to splitting.", "rev-vdW-DF2": 0.56, "r²SCAN+rVV10": 0.4, "optB88-vdW": 0.67, "RPBE": 0.85}, {"member": "NiAl(110)", "rev-vdW-DF2": 0.24, "r²SCAN+rVV10": 0.18, "optB88-vdW": 0.27, "RPBE": 0.26}, {"member": "Ni₂Al₃(10-11)", "note": "Al(C2H5)(EtCp)* has a ring that lies on the slab, and holds its Al by only one carbon, so it's well on the way to splitting. ", "rev-vdW-DF2": 0.57, "r²SCAN+rVV10": 0.59, "optB88-vdW": 0.58, "RPBE": 0.49}, {"member": "RuAl(100)", "rev-vdW-DF2": 0.64, "r²SCAN+rVV10": 0.78, "optB88-vdW": 0.6, "RPBE": 0.24}, {"member": "RuAl(110)", "note": "Al(C2H5)(EtCp)* has a ring that lies on the slab, and holds its Al by only one carbon, so it's well on the way to splitting.", "rev-vdW-DF2": 0.52, "r²SCAN+rVV10": 0.57, "optB88-vdW": 0.57, "RPBE": 0.83}]}]}